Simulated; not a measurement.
{"subject": "Segregation of Cl in place of Ni to the coincidence interface of Pnma NiSi(010) with two sheets of graphene", "series": ["Guests in place of Ni at the coincidence interface of Pnma NiSi(010) with two sheets of graphene, in which the guest changes", "Cl in place of Ni at the interfaces of NiSi (MnP type), in which the other material or the faces that meet changes"], "method": "Plane-wave PAW r²SCAN+rVV10, at a cutoff of 480 eV, with no spin–orbit coupling, zero-point energy or entropy. The periodic cell has 214 sites and one guest for every 1.13 nm² of the interface, 7.5 Å from its images. Its size is fixed, and its second interface, whose atoms are held, is 15.1 Å away across the NiSi. The learned potential PET-MAD proposed forms at the interface from 94 starts. r²SCAN+rVV10 relaxed 6 of those forms, mostly the likeliest to be lowest. The perfect crystal, in a cell of 96 sites, was searched likewise. Throughout, the perfect crystal included, the guest replaces one Ni atom. It may prefer another sort of site, which isn't compared here. A guest beside a vacancy wasn't tried, and a large one may lie lower there. Nor was it tried on the sites of the C or inside that, where it may lie lower. Relaxations ran to 0.015 eV/Å, looser than the program's default, on 3 k-points with a Gaussian smearing of 0.25 eV. Each energy is a single point on 24 k-points, at a smearing of 0.15 eV, with a search for lower electronic states, extrapolated to no smearing. In those the program solves a few k-points and interpolates to the rest, which isn't its default, and the search's trials take a coarser mesh. The other cells' meshes are about as dense. The other methods are such single points on r²SCAN+rVV10's lowest structures, scaled to their own volume of NiSi: rev-vdW-DF2 (390 eV, lengths × 1.009) and RPBE+D4 (390 eV, lengths × 0.9953). Neighbours are an element's atoms up to 1.25 times as far as its nearest. A segregation energy is a form's energy less that of the guest's lowest form in the perfect crystal, so a negative one means that the interface binds it. Whether the guest would dissolve or precipitate isn't tested.", "known_errors": "In our tests on 6 cases at interfaces, twice the area moved the lowest segregation energy by 0.04 eV on average (8% of the mean size, and at most 0.11 eV), and the change in the work of separation by 0.07 eV on average (8% of the mean size, and at most 0.18 eV). Harder searches on other potentials found a form over 0.05 eV lower, in the bulk or at the interface, in none of 20 random cases, and on the faces in 4 of 20. None of those tests had a compound wire or SiO2. ", "lab_check": "Too few measurements could be compared to pass or fail our segregation energies at interfaces. Against the only one, a loosely measured enthalpy at Al's interface with Al₂O₃, r²SCAN bound the guest too weakly, by 57% of the measured size.", "clean_interface": {"method": "r²SCAN+rVV10", "surface_cells_of_wire_and_partner": [4, 21], "angle_between_their_shortest_lattice_vectors_deg": 12.6, "wire_strain_percent": 0, "partner_principal_strains_percent": [2.4, 1.0], "wire_thickness_A": 15.1, "partner_thickness_A": 6.9, "wire_atoms_in_a_full_layer": 16, "wire_atoms_added_at_the_interface": 2, "wires_outer_layers": [{"atoms": 18, "spacing_from_the_partners_first_layer_A": 3.51}], "pairs_across_the_interface": {"Ni-C": {"shortest_A": 3.1}, "Si-C": {"shortest_A": 3.19}}, "work_of_separation_J_m2": 0.41, "parted_face": "The faces keep the interface's own arrangement or number of atoms, so they aren't both perfect.", "work_of_adhesion_against_a_perfect_face_J_m2": 0.42, "work_of_parting_one_layer_within_the_wire_J_m2": 3.27, "found_by": "learned potentials' searches over translations and the number of the wire's formula units, with the lowest forms relaxed in r²SCAN+rVV10. The orientation and termination were chosen, and the interface was kept sharp."}, "doubts": ["Some of these results are doubtful; see the notes after them."], "in_the_perfect_crystal": [{"form": "in place of Ni", "r²SCAN+rVV10": {"site_without_the_guest": {"neighbours": "6 Si at a mean 2.33 Å and 4 Ni at a mean 2.66 Å", "Voronoi_volume_A3": 11.4}, "guest_off_that_site_A": 0.71, "guest_to_neighbours_A": {"Ni": [2.16], "Si": [2.27, 2.27, 2.71]}, "guest_Voronoi_volume_A3": 15.0, "largest_move_of_the_host_A": 0.88, "guest_Bader_charge_e": -0.9}}], "at_the_interface": [{"form": "in place of Ni, 0.9 Å from the plane (the roomiest site)", "such_places_per_nm2": 0.88, "r²SCAN+rVV10": {"site_without_the_guest": {"neighbours": "4 Si at a mean 2.25 Å and 4 Ni at a mean 2.79 Å", "Voronoi_volume_A3": 16.3}, "guest_off_that_site_A": 1.39, "guest_to_neighbours_A": {"Si": [2.22], "Ni": [2.25], "C": [2.93, 3.03, 3.09, 3.25, 3.3, 3.38, 3.59]}, "guest_Voronoi_volume_A3": 22.3, "largest_move_of_the_host_A": 2.2, "guest_Bader_charge_e": -0.72, "segregation_energy_eV": -5.73}}, {"form": "off its site, 0.6 Å from the plane, with one Ni site left empty 1.5 Å away", "such_places_per_nm2": 0.88, "r²SCAN+rVV10": {"site_without_the_guest": {"neighbours": "3 Si at a mean 2.22 Å and 4 Ni at a mean 2.54 Å", "Voronoi_volume_A3": 15.2}, "guest_off_that_site_A": 1.5, "guest_to_neighbours_A": {"Si": [2.18, 2.7], "Ni": [2.36], "C": [2.83, 2.88, 2.9, 3.01, 3.02, 3.08]}, "guest_Voronoi_volume_A3": 20.0, "largest_move_of_the_host_A": 0.35, "guest_Bader_charge_e": -0.73, "segregation_energy_eV": -5.41}}, {"form": "off its site, 1.2 Å from the plane, with one Ni site left empty 1.6 Å away", "such_places_per_nm2": 0.88, "r²SCAN+rVV10": {"site_without_the_guest": {"neighbours": "4 Si at a mean 2.25 Å and 4 Ni at a mean 2.59 Å", "Voronoi_volume_A3": 14.1}, "guest_off_that_site_A": 1.55, "guest_to_neighbours_A": {"Ni": [2.29, 2.52, 2.59], "C": [3.02, 3.26, 3.29, 3.44, 3.72, 3.76], "Si": [3.04, 3.07, 3.21, 3.36, 3.51, 3.8]}, "guest_Voronoi_volume_A3": 21.1, "largest_move_of_the_host_A": 2.1, "guest_Bader_charge_e": -0.59, "segregation_energy_eV": -5.34}}, {"form": "off its site, 0.8 Å from the plane, with one Ni site left empty 1.9 Å away", "such_places_per_nm2": 0.88, "r²SCAN+rVV10": {"site_without_the_guest": {"neighbours": "5 Si at a mean 2.34 Å and 3 Ni at a mean 2.74 Å", "Voronoi_volume_A3": 15.4}, "guest_off_that_site_A": 1.92, "guest_to_neighbours_A": {"Si": [2.2], "Ni": [2.24], "C": [2.81, 3.06, 3.09, 3.22]}, "guest_Voronoi_volume_A3": 22.2, "largest_move_of_the_host_A": 1.4, "guest_Bader_charge_e": -0.73, "segregation_energy_eV": -5.28}}, {"form": "off its site, 0.9 Å from the plane, with one Ni site left empty 1.6 Å away", "such_places_per_nm2": 0.88, "r²SCAN+rVV10": {"site_without_the_guest": {"neighbours": "4 Si at a mean 2.24 Å and 4 Ni at a mean 2.77 Å", "Voronoi_volume_A3": 16.2}, "guest_off_that_site_A": 1.62, "guest_to_neighbours_A": {"Ni": [2.2], "Si": [2.23]}, "guest_Voronoi_volume_A3": 21.6, "largest_move_of_the_host_A": 1.22, "guest_Bader_charge_e": -0.71, "segregation_energy_eV": -5.19}}, {"form": "off its site, 0.6 Å from the plane, with one Ni site left empty 2.5 Å away", "such_places_per_nm2": 0.88, "r²SCAN+rVV10": {"site_without_the_guest": {"neighbours": "4 Si at a mean 2.24 Å and 4 Ni at a mean 2.75 Å", "Voronoi_volume_A3": 16.0}, "guest_off_that_site_A": 2.49, "guest_to_neighbours_A": {"Si": [2.17, 2.38], "C": [2.73, 2.84, 2.96, 3.13, 3.25, 3.31, 3.32]}, "guest_Voronoi_volume_A3": 22.6, "largest_move_of_the_host_A": 0.6, "guest_Bader_charge_e": -0.79, "segregation_energy_eV": -5.16}}], "lowest_form": {"segregation_energy_eV": {"r²SCAN+rVV10": -5.73, "rev-vdW-DF2": -5.19, "RPBE+D4": -5.88}, "agreement": "The methods agree on the sign. In r²SCAN+rVV10, rev-vdW-DF2 and RPBE+D4 the interface binds the guest. They span 0.69 eV, or 12% of the largest."}, "cohesion": {"method": "The cell is parted between its two materials by 13 Å of vacuum, with a dipole correction, and relaxed. The change in the work of separation is the guest's energy on the faces less that in its lowest form at the interface (Rice and Wang's measure), so a positive one strengthens it and a negative one embrittles it. This is ideal brittle parting, with no plasticity, and it matters only as far as the guest gathers there. r²SCAN+rVV10 relaxed 4 of the potential's forms on the faces. The two materials stay joined at the cell's second interface.", "lab_check": "This sort missed its lab check, of the sign of a guest's effect on adhesion. With the guest in the lowest form that counted on either face, r²SCAN (in some cases r²SCAN+rVV10) had the right sign in 12 of 13 cases where it lowers a measured adhesion, and in 6 of 11 where it raises one (3 of 11 before we found values on oxides' faces unsound, and stopped counting them). With the guest kept on the wire's face those were 9 of 13 and 9 of 11. Most of the measurements are loose, and a bare face can be far more reactive than a real one.", "with_the_guest_on_the_face_of_the_wire": {"form": "1.5 Å beyond the outermost plane of the face of NiSi, with one Ni site left empty 2.2 Å away", "r²SCAN+rVV10": {"site_without_the_guest": {"neighbours": "3 Si at a mean 2.22 Å and 4 Ni at a mean 2.52 Å"}, "guest_off_that_site_A": 2.21, "guest_to_neighbours_A": {"Si": [2.1]}, "largest_move_of_the_host_A": 0.28, "guest_Bader_charge_e": -0.78, "change_in_work_function_eV": 0.09, "segregation_energy_eV": -6.77}, "change_in_work_of_separation_eV_per_guest": {"r²SCAN+rVV10": -1.04, "rev-vdW-DF2": -0.99, "RPBE+D4": -1.17}, "at_this_coverage": {"r²SCAN+rVV10": {"J_m2": -0.15, "percent_of_the_clean_work": -35.9}}, "agreement": "The methods agree on the sign. In r²SCAN+rVV10, rev-vdW-DF2 and RPBE+D4 it lowers the work of this parting, which may not be the easiest. They span 0.18 eV, or 15% of the largest."}, "with_the_guest_on_the_face_of_the_other_material": "No form there counted, so there's no value, though that parting may be the easier one."}, "structure": {"about": "The lowest form at the interface, relaxed in r²SCAN+rVV10, in Å, from the guest outwards. The interface is normal to z.", "cell": [[5.098, 5.557, 0.0], [-10.196, 11.113, 0.0], [0.399, -1.539, 21.963]], "atoms": "Cl 0.00 0.00 0.00; Si -1.44 -1.33 -1.03; Ni 1.96 0.00 -1.11; C -0.60 0.67 2.79; C -0.92 -0.74 2.78; C 0.78 1.11 2.78; Si 1.03 -1.27 -2.69; Si -1.75 0.63 -2.65; C 0.13 -1.72 2.76; C 1.83 0.14 2.75; C 1.50 -1.27 2.74; Ni -3.31 -0.05 -1.17; Si 1.35 3.26 -0.61; C -1.65 1.64 2.73; Si 2.80 -2.03 -0.95; C -2.30 -1.19 2.75; Ni 1.74 2.12 -2.65; Ni -0.66 -2.71 -2.67; C 1.10 2.52 2.75; Ni -0.87 2.74 -2.62; Ni -1.71 -3.54 -0.65; C -0.19 -3.12 2.73; Si 0.49 -4.05 -0.84; C -3.03 1.19 2.70; C 3.20 0.58 2.72; C -1.33 3.05 2.70; C -3.35 -0.22 2.71; C 2.56 -2.24 2.71; Ni -0.69 -0.67 -4.26; Si -2.42 3.55 -1.00; Si 3.51 0.68 -2.60; C 0.05 3.49 2.72; Si 0.16 1.50 -4.21; C -2.62 -2.60 2.74; Ni 1.89 0.04 -4.30; Ni 1.78 -3.42 -2.72; Ni -3.41 2.16 -2.48; Ni 4.59 -0.58 -1.04; C -1.57 -3.57 2.73; Ni -0.56 4.73 -1.01; C 0.86 -4.10 2.71; C 4.26 -0.39 2.70; C 2.23 -3.65 2.70; C 3.93 -1.80 2.69; Ni 2.83 -4.23 -0.60; Si 0.83 4.23 -2.78; C -4.08 2.17 2.67; Si -2.34 -2.21 -4.26; Si -5.07 1.40 -0.92; C -2.38 4.02 2.67; Ni -3.27 0.02 -4.31; Si 2.76 -2.19 -4.33; C 0.37 4.90 2.69; Ni 4.30 -2.88 -2.56; C -3.75 3.58 2.66; Si -2.43 3.33 -4.23; Si 0.20 -4.05 -4.30; C 0.47 -0.31 5.97; C -0.91 -0.76 5.97; C 0.79 1.09 5.97; Si 0.90 -1.27 -5.93; C 0.53 -5.51 2.71; Ni 4.41 -0.67 -4.26; Si -1.64 0.58 -5.92; C 3.29 -4.63 2.69; C -1.96 0.22 5.97; C 1.52 -1.29 5.98; C 4.99 -2.77 2.68; C -5.45 1.72 2.67; C -0.26 2.07 5.97; C -2.05 5.43 2.66; C -1.63 1.62 5.97; C -1.23 -2.17 5.98; C -0.68 5.87 2.67; Ni 1.77 2.09 -5.93; C 2.17 1.54 5.97; Si 1.80 -6.29 -0.49; Ni -0.74 4.86 -4.35; Ni -0.80 2.75 -5.91; Ni -3.11 5.72 -0.97; Si -4.30 4.38 -2.47; Ni -0.78 -2.78 -5.96; Si 3.29 -5.08 -2.69; C 1.20 -2.70 5.99; Si 6.00 -1.36 -2.66; C 2.90 -0.84 5.99; Si -4.94 1.52 -4.28; C -0.18 -3.14 5.99; Si 5.13 -4.33 -0.94; C 4.66 -4.18 2.68; C 3.22 0.57 5.98; Si -1.63 6.09 -2.63; C -3.33 -0.23 5.97; Si 3.47 0.59 -5.94; C 0.07 3.48 5.97; C -2.61 -2.61 5.97; C -2.69 2.60 5.97; Ni -5.92 2.76 -2.66; Ni -3.34 2.08 -5.94; C -4.81 4.55 2.66; Ni 1.77 -3.47 -5.99; C 1.59 -6.48 2.69; C -3.66 -1.64 5.97; C 2.96 -6.04 2.69; C 6.36 -2.33 2.69; Ni 1.83 -5.61 -4.35; Si 0.89 4.26 -5.94; C 2.25 -3.67 6.01; C 3.95 -1.81 6.01; C -4.39 0.74 5.97; C -0.99 4.45 5.98; C -6.51 2.69 2.67; C -4.06 2.15 5.97; C -0.50 -4.55 6.00; C -2.36 4.01 5.98; C -3.11 6.40 2.66; Ni 4.05 -6.37 -1.05; Ni -0.70 -0.69 -7.59; Ni -3.28 5.51 -4.27; Si -7.24 2.55 -0.70; Si 0.16 1.49 -7.57; C 3.62 -3.23 6.01; Ni 1.85 -0.01 -7.59; Ni 4.30 -2.81 -5.96; C -6.18 4.11 2.67; Si 5.23 -4.09 -4.27; C -4.48 5.96 2.67; C 1.93 -5.08 6.02; C 5.32 -1.37 6.01; C 0.55 -5.52 6.01; Ni -3.25 -0.02 -7.59; Si -2.38 -2.20 -7.59; Si 2.71 -2.18 -7.61; C -0.66 5.86 5.98; Si -4.21 4.26 -5.94; C -5.11 3.12 5.99; Si 3.44 -5.00 -5.95; C -3.42 4.98 6.00; Si 5.97 -1.31 -5.96; Si 0.16 -4.07 -7.61; Si -2.39 3.35 -7.59; Ni -5.82 4.82 -4.30; C 4.68 -4.20 6.01; C -2.78 7.81 2.67; Ni -3.39 7.58 -2.63; Si -1.69 6.14 -5.96; Ni 4.40 -0.69 -7.62; Ni -5.91 2.76 -5.96; C -4.79 4.54 6.00; Ni -0.71 4.85 -7.58; C 2.98 -6.05 6.01; C 6.38 -2.34 6.01; Si -4.94 1.48 -7.60; C -6.49 2.68 6.00; C -1.72 6.83 6.00; Si -7.52 3.30 -4.28; C -3.09 6.39 6.01; C 4.35 -5.61 6.00; C 6.05 -3.75 6.01; Si 0.89 -1.28 -9.26; Si -1.65 0.58 -9.26; Si -1.23 -0.90 9.43; Ni -0.41 1.22 9.51; Ni 1.84 -5.58 -7.61; Ni 1.75 2.08 -9.23; Ni -0.79 2.76 -9.22; Ni -0.79 -2.79 -9.24; Ni 2.13 0.55 9.52; Si 1.32 2.67 9.44; Si 3.43 0.58 -9.27; C 2.65 -7.46 6.01; Ni -3.26 5.53 -7.61; Si 1.30 -2.89 9.44; Ni -2.97 0.53 9.51; Ni 1.75 -3.48 -9.23; Ni -3.34 2.07 -9.23; Si 5.24 -4.09 -7.62; Si 0.89 4.27 -9.26; Si 3.85 -0.90 9.44; Ni -3.37 7.61 -5.97; Ni -0.42 -4.34 9.51; Si -3.78 2.65 9.45; Ni 4.30 -2.80 -9.25; Si -1.24 4.65 9.45; Ni -5.81 4.84 -7.61; Ni -0.71 -0.68 -10.91; Ni 2.12 -5.01 9.52; Si 0.17 1.50 -10.92; Si -4.21 4.25 -9.27; Ni 1.83 -0.03 -10.91; Ni -5.51 1.21 9.52; Si 3.43 -4.99 -9.28; Si 5.99 -1.30 -9.28; Si -7.50 3.34 -7.61; Si -1.66 6.12 -9.26; Ni -5.89 2.75 -9.24; Ni -3.25 -0.03 -10.90; Si -2.37 -2.21 -10.92; Ni 4.67 -4.34 9.52; Si 2.71 -2.21 -10.92; Si 0.17 -4.06 -10.92; Si -2.37 3.33 -10.92; Ni -2.97 6.09 9.52; Ni 4.38 -0.69 -10.91; Si 6.40 -2.91 9.45; Ni -0.71 4.86 -10.91; Si -4.92 1.48 -10.92; Si 3.85 -6.46 9.45; Ni 1.83 -5.59 -10.91; Ni -3.34 7.62 -9.25; Ni -3.26 5.52 -10.91; Si 5.27 -4.08 -10.93; Ni -5.81 4.86 -10.92; Si -7.47 3.34 -10.92"}, "notes_on_the_results": {"doubts": ["In RPBE+D4, in the perfect crystal, the program questioned a state or an energy (dispersion_reference_change)."]}, "run_times": ["r²SCAN+rVV10 stresses of the perfect crystal, for its lattice, in the DFT code (8 atoms): 113 s on 16 vCPUs (AMD EPYC).", "relaxations with the learned potential PET-MAD, which propose the guest's sites, 3 runs (96 to 214 atoms): 156 to 924 s each on 16 vCPUs (AMD EPYC, Intel Xeon).", "r²SCAN+rVV10 relaxation, 18 runs (96 to 214 atoms): 108 to 3,439 s each on 8 vCPUs (AMD EPYC, AMD EPYC 9755, Intel Xeon).", "r²SCAN+rVV10 single point, with a search for lower electronic states, in the DFT code, 2 runs (96 atoms): 567 to 674 s each on 8 vCPUs (AMD EPYC).", "rev-vdW-DF2 stresses of the perfect crystal, for its lattice, in the DFT code (8 atoms): 86 s on 16 vCPUs (AMD EPYC).", "rev-vdW-DF2 single point, with a search for lower electronic states, in the DFT code, 2 runs (96 atoms): 244 to 314 s each on 8 vCPUs (AMD EPYC).", "RPBE+D4 stresses of the perfect crystal, for its lattice, in the DFT code (8 atoms): 76 s on 16 vCPUs (AMD EPYC).", "RPBE+D4 single point, with a search for lower electronic states, in the DFT code, 2 runs (96 atoms): 195 to 268 s each on 8 vCPUs (AMD EPYC).", "r²SCAN+rVV10 single point, with a search for lower electronic states, in the DFT code, 7 runs (214 atoms): 656 to 2,047 s each on 16 vCPUs (AMD EPYC, Intel Xeon).", "rev-vdW-DF2 single point, with a search for lower electronic states, in the DFT code (214 atoms): 1,098 s on 16 vCPUs (Intel Xeon).", "rev-vdW-DF2 single point, with a search for lower electronic states, in the DFT code, 2 runs (214 atoms): 20 to 29 s each on one H200.", "RPBE+D4 single point, with a search for lower electronic states, in the DFT code (214 atoms): 527 s on 16 vCPUs (Intel Xeon).", "RPBE+D4 single point, with a search for lower electronic states, in the DFT code, 2 runs (214 atoms): 21 to 37 s each on one H200.", "r²SCAN+rVV10 relaxation (214 atoms): 27 s on one H200.", "r²SCAN+rVV10 relaxation, 4 runs (214 atoms): 445 to 767 s each on 16 vCPUs (AMD EPYC, Intel Xeon).", "r²SCAN+rVV10 relaxation (214 atoms): 41 s on one H100.", "r²SCAN+rVV10 single point, with a search for lower electronic states, in the DFT code (214 atoms): 59 s on one H200.", "r²SCAN+rVV10 single point, with a search for lower electronic states, in the DFT code, 3 runs (214 atoms): 73 to 82 s each on one H100.", "rev-vdW-DF2 single point, with a search for lower electronic states, in the DFT code, 2 runs (214 atoms): 39 to 46 s each on one H100.", "RPBE+D4 single point, with a search for lower electronic states, in the DFT code, 2 runs (214 atoms): 30 to 33 s each on one H100."]}